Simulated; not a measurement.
{"formula": "SrCu2GeSe4", "space_group": "Ama2", "property": "point defect", "of": {"defect": "Al on Ge's site"}, "method": {"name": "r²SCAN supercell at one k-point, searched from several starting structures in PBEsol, corrected for its size, and set against HSE06's band edges", "program": "VASP 6.6.1, with our DFT code for the band edges and the permittivity, and pydefect 0.10.1 for the correction", "known_error": "Twenty-four acceptors' levels were 0.26 eV from measured ones on average, and mostly too deep; formation energies were 0.5 eV off for Schottky and Frenkel pairs, nearly all in halides, and a like calculation of neutral oxygen vacancies was 0.8 eV off."}, "notes": ["Charges from +1 to −1 were calculated, in a supercell of 48 atoms whose images lie 10.8 Å apart. There, at one mean-value k-point, away from Γ, VASP relaxed eight defect structures with PBEsol, and then, with r²SCAN, the best at each charge that the defect held. A relaxation stops, often at its first step in the second functional, once it is predicted to gain under 4 meV more in the first or 8 meV in the second, and that gain is counted. One that runs out of steps may have up to 50 meV left. The size correction (after Kumagai and Oba) uses a static permittivity of 11.5 to 12.7 by axis.", "Only the nearest neighbours are listed, so longer bonds may be left out.", "The remaining notes are on the crystal's structure and ground state.", "r²SCAN puts Cu's and Ag's filled d levels too high, so such a compound's gap is typically 0.6 to 1.1 eV too narrow, and can close."], "structure": {"cell": {"a": 10.763, "b": 10.816, "c": 6.57}, "sites": [["Sr", "4a", 0, 0, 0], ["Cu", "8c", 0.1301, 0.2189, 0.4054], ["Ge", "4b", 0.25, 0.3536, 0.903], ["Se", "4b", 0.25, 0.0522, 0.2451], ["Se", "4b", 0.25, 0.3934, 0.2587], ["Se", "8c", 0.0765, 0.2471, 0.7589]], "relaxed_in": "r²SCAN", "starting_structure": "a calculated one from the Materials Project"}, "values": {"host_band_gap_eV": 1.7, "stable_charges": [0, -1], "transition_levels": [{"charges": "0/-1", "above_valence_band_eV": 0.09, "below_conduction_band_eV": 1.61, "kind": "shallow acceptor"}], "formation_energy_with_fermi_level_at_valence_band_top_eV": {"0": 1.02, "-1": 1.11}, "formation_energy_with_fermi_level_in_mid_gap_eV": 0.27, "growth_for_these_energies": {"favours_the_defect": "most", "chemical_potentials_from_elements_at_0_K_eV": {"Al": -1.96, "Ge": 0.0}, "in_equilibrium_with": ["the phases into which the crystal would decompose, in its place", "solid SrSe from the Materials Project", "solid Sr₂Ge₂Se₅ from the Materials Project", "solid SrAl₂Se₄ from the Materials Project"]}}, "ground_state": {"method": "r²SCAN", "program": "our DFT code", "energy_above_hull_meV_per_atom": 12, "magnetic_order": "none"}, "notes_on_the_results": {"notes": ["Aligned by the mean electrostatic potential, HSE06's valence-band top lies 0.62 eV below r²SCAN's, and its conduction-band bottom 0.15 eV above r²SCAN's, whose gap is 0.92 eV with the supercell's settings. Unless it is said below, a deep level stays put while those edges move, so its depth changes by that edge's shift.", "The level (0/−1) is shallow: no deeper state of its hole was found by a search that began in PBEsol, and a hydrogen-like model with a calculated band mass of 0.99 free-electron masses binds it by roughly 0.09 eV.", "At a charge of −1, it has 4 Se at 2.35 to 2.38 Å, where Ge had 4 Se at 2.39 Å.", "These energies put the crystal 12 meV per atom above its competing phases of other formulas, which is within the functional's error, so it is taken as level with them, which narrows the chemical potentials' range or fixes them.", "With the Fermi level less than 0.58 eV below the conduction-band bottom its energy is below zero, so it would form until it had pushed the Fermi level back."]}, "run_times": {"this_property": ["Our DFT code, r²SCAN single point (16 atoms, 32 k-points): 11 s on 4 vCPUs (Intel Xeon 6975P-C).", "Our DFT code, HSE06 single point with band energies (16 atoms, 63 k-points, bands at 3 k-points): 6.8 min on 16 vCPUs (Intel Xeon).", "Our DFT code, r²SCAN single point with band energies (16 atoms, 63 k-points, bands at 4 k-points): 29 s on 4 vCPUs (Intel Xeon).", "Our DFT code, r²SCAN DFPT Γ-point phonons, permittivity and Born charges with their ground state (16 atoms, 75 k-points, 320-point k-mesh for the density and further k-points of its own for the field's response): 8.2 min on 16 vCPUs (AMD EPYC).", "pydefect, finite-size charge corrections, 8 runs: 2 to 4 s each on 4 vCPUs (Intel Xeon), summing to 25 s.", "Its runs, timed or not, include those on the perfect crystal, and any on an element, but not those behind its hull of competing phases."]}}